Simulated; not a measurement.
{"formula": "Co6Al5Ge", "space_group": "Cmmm", "property": "magnetic moments under pressure", "method": {"name": "r²SCAN, from cells of slightly less and more volume with the shape and atoms relaxed, at 0 K", "program": "dft", "known_error": "In our tests of r²SCAN on three strongly magnetic metals, the net moment's fall with pressure was within 12% of the measured one in two of them, but three times too small in YFe₂, and in 29 crystals whose d ln m/d ln V was 1 or more, another meta-GGA found no magnetic order in half, and typically differed by a factor of two in the rest."}, "notes": ["The remaining notes are on the crystal's structure and ground state.", "r²SCAN puts the magnetic metals Cr, Fe and Co too low in energy beside many of their compounds, so one that has been made can seem unstable, most of all where that element is among its competing phases.", "r²SCAN can give a metal moments that are too large, or that the real one lacks, and can choose the wrong order."], "caution": "The crystal's structure or ground state is in some doubt; see the notes after the results.", "structure": {"cell": {"a": 3.999, "b": 12, "c": 5.723}, "sites": [["Co", "4k", 0, 0, 0.2547], ["Co", "8n", 0, 0.3354, 0.2516], ["Al", "2b", 0.5, 0, 0], ["Al", "4i", 0, 0.1671, 0], ["Al", "4j", 0, 0.1699, 0.5], ["Ge", "2c", 0.5, 0, 0.5]], "relaxed_in": "r²SCAN", "starting_structure": "a calculated one from the Alexandria database"}, "values": {"log_moment_slope_with_log_volume": 2.14, "hydrostatic_bulk_modulus_GPa": 186}, "ground_state": {"method": "r²SCAN", "program": "dft", "energy_above_hull_meV_per_atom": 9, "magnetic_order": "antiferromagnetic"}, "notes_on_the_results": {"notes": ["With 2% less and more volume (steps of 0.02 in ln V), and the shape and atoms relaxed, in the same magnetic order, the pressure changes by +3.88 and −3.55 GPa, which is a bulk modulus of 186 GPa. Each 1% of volume changes a by 0.32%, b by 0.32% and c by 0.36%.", "The integral of the spin density's size, which is 0.42 μB per atom, changes by −4.22% when squeezed and by +4.35% when stretched, so d ln m/d ln V is 2.14.", "The remaining notes are on the crystal's structure and ground state.", "In its magnetic order, a distortion strains the crystal by up to 1.3%, which is averaged out in the structure that is given."]}, "run_times": {"this_property": ["r²SCAN relaxation in a fixed cell, 7 runs (24 atoms, 336 k-points, spin-polarised): from 41 s (1 step) to 69 s (3 steps) on 16 vCPUs (AMD EPYC), summing to 6.8 min."]}}